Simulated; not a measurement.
{"formula": "SrZn2O3", "space_group": "Immm", "property": "elastic stiffness", "method": {"name": "r²SCAN, from the stresses under strains of about 1% with the atoms relaxed, at 0 K", "program": "dft", "known_error": "In our tests of r²SCAN on semiconductors and insulators without moments, the bulk modulus was typically 6% from the measured one (167 crystals), and the shear modulus 4%, mostly too high (57)."}, "notes": ["The constants are the independent ones, in Voigt's notation, with x along a and y in the plane of a and b.", "The first three moduli are a polycrystal's, as Hill's means of Reuss's and Voigt's bounds, and they give the sound speeds and the Debye temperature. The hydrostatic bulk modulus is a single crystal's, in the limit of zero pressure. The minimum conductivity is Cahill's estimate of what vibrations alone would carry in the same solid fully disordered, at high temperature, and isn't the crystal's.", "An elastically stable crystal can still have unstable vibrations.", "The remaining notes are on the crystal's structure and ground state.", "The gap of an oxide of Zn, Cd, In or tetravalent Sn in r²SCAN is often half the real one."], "values": {"bulk_modulus_GPa": 134, "shear_modulus_GPa": 60.6, "young_modulus_GPa": 158, "poisson_ratio": 0.3, "elastically_stable": true, "elastic_constants_GPa": {"C11": 193, "C12": 85.4, "C13": 75.0, "C22": 200, "C23": 126, "C33": 258, "C44": 86.3, "C55": 42.0, "C66": 65.0}, "density_g_per_cm3": 5.99, "hydrostatic_bulk_modulus_GPa": 132, "bulk_modulus_bounds_GPa": [132, 136], "shear_modulus_bounds_GPa": [58.2, 63.1], "universal_anisotropy_index": 0.45, "bulk_over_shear_modulus": 2.21, "young_moduli_along_x_y_z_GPa": [154, 125, 177], "linear_compressibilities_along_x_y_z_per_TPa": [3.43, 2.49, 1.67], "longitudinal_sound_speed_km_per_s": 5.99, "transverse_sound_speed_km_per_s": 3.18, "mean_sound_speed_km_per_s": 3.55, "debye_temperature_K": 458, "minimum_lattice_thermal_conductivity_W_per_m_K": 1.3}, "structure": {"cell": {"a": 3.322, "b": 4.261, "c": 10.433}, "sites": [["Sr", "2a", 0, 0, 0], ["Zn", "4i", 0, 0, 0.3119], ["O", "2c", 0.5, 0.5, 0], ["O", "4j", 0.5, 0, 0.1986]], "relaxed_in": "r²SCAN", "starting_structure": "a calculated one from the Open Quantum Materials Database"}, "ground_state": {"method": "r²SCAN", "program": "dft", "energy_above_hull_meV_per_atom": 33, "magnetic_order": "none"}, "run_times": {"this_property": ["r²SCAN relaxation in a fixed cell for the elastic constants, 6 runs (6 atoms, 240 k-points): from 8 s (3 steps) to 12 s (4 steps) on 4 vCPUs (AMD EPYC), summing to 64 s."]}}